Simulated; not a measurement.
{"formula": "PbCuScSe2S", "space_group": "Cmcm", "property": "spin–orbit splittings at the band edges", "method": {"name": "r²SCAN with spin–orbit coupling", "program": "dft", "known_error": "In our tests on 11 semiconductors with no atom heavier than tellurium, r²SCAN's split-off energies were typically 5% under the measured ones (in Carrier and Wei, arXiv:cond-mat/0403409), while its gaps are usually too narrow, and its spin splittings have had only one test against measurement (Sakano et al., arXiv:1205.3005)."}, "notes": ["The bands, and so the gap, were made self-consistent with spin–orbit coupling, with no atom moved.", "The crystal has an inversion, which with time reversal keeps every level twofold, so no band's spins are split.", "Coordinates of k are in the reciprocal axes of the conventional cell.", "The remaining notes are on the crystal's structure and ground state.", "r²SCAN puts Cu's and Ag's filled d levels too high, so such a compound's gap is typically 0.6 to 1.1 eV too narrow, and can close.", "With spin–orbit coupling a gap in r²SCAN is usually too narrow, so it needn't be nearer the real one than the gap without."], "values": {"r²SCAN_gap_without_the_coupling_eV": 1.37, "r²SCAN_gap_with_the_coupling_eV": 1.02, "valence_top_at": "zone-boundary point k = (0, 1, 0)", "conduction_bottom_at": "zone-boundary point k = (0.5, 0.5, 0)", "valence_spin_splitting_meV": 0, "valence_spin_splitting_coefficient_α_eV_Å": 0, "conduction_spin_splitting_meV": 0, "conduction_spin_splitting_coefficient_α_eV_Å": 0}, "structure": {"cell": {"a": 3.913, "b": 13.36, "c": 9.846}, "sites": [["Pb", "4c", 0, 0.2586, 0.25], ["Cu", "4c", 0, 0.5258, 0.25], ["Sc", "4a", 0, 0, 0], ["Se", "8f", 0, 0.3627, 0.5555], ["S", "4c", 0, 0.932, 0.25]], "relaxed_in": "r²SCAN", "starting_structure": "a calculated one from the Open Quantum Materials Database"}, "ground_state": {"method": "r²SCAN", "program": "dft", "energy_above_hull_meV_per_atom": 15, "magnetic_order": "none"}, "notes_on_the_results": {"notes": ["Without the coupling, neither edge is a threefold level that lies clear of the other bands, so no split-off energy is given."]}, "run_times": {"this_property": ["r²SCAN+SOC single point with band energies (12 atoms, 48 k-points, with a search for the band edges over many further k-points): 21 s on 16 vCPUs (Intel Xeon)."]}}